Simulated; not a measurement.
{"conductor": "NiSi (MnP type)", "space_group": "Pnma (62)", "shape": "a free-standing wire along [010]", "atoms_in_the_bare_cut's_repeat": "Ni18Si18", "nominal_diameter_nm_at_r²SCAN's_lattice": 1.28, "series": ["The wires of NiSi (MnP type) along [010]", "Conductors' bare wires of about 1.25 nm in diameter"], "about": "The ballistic conductance counts the channels that are open along the current, with the atoms at rest. It's the most that this perfect periodic structure could pass, with ideal contacts, and isn't a resistivity: a real line conducts far less once it's longer than a mean free path, and roughness can scatter its surface's states most.", "method": "Plane-wave PAW DFT in VASP, in r²SCAN, PBEsol and RPBE, at 450 eV, with the datasets Si and Ni, about 11 Å of vacuum and no dipole correction. The structure is r²SCAN's, and in PBEsol and RPBE it's scaled evenly to that method's own bulk volume, without being relaxed again. The self-consistent run, which gives the work function, has a Gaussian smearing of 0.06 eV, and k-points that span 60 Å or more. In its fixed potential we took the bands and their slopes at 57 k-points in r²SCAN, on a mesh that is 3 times as fine near the Fermi level. Our own script then continued each level linearly across its cell of that mesh, found the chemical potential at 300 K, and averaged the number of open channels over the electrons' energies. The bulk's values are calculated likewise, along the same direction. The nominal diameter and cross-section are those of a cylinder that holds the conductor's atoms at the bulk's mean volume for an atom. The excess energy is at 0 K, over as much of the bulk crystal as its atoms make. 1 fΩ m² is 10⁻¹⁵ Ω m², and one quantum is 77.5 µS.", "structure_found_by": "Of the round cuts of about this diameter through the crystal, we took the one that breaks the fewest bonds for its girth and keeps near the formula, by a count of bonds and not by DFT. It keeps r²SCAN's bulk lattice along its axis, in the shortest repeat. PBEsol relaxed all its atoms, both as cut and from a shaken start with no symmetry. The shaken one ended no lower, to within 10 meV, so r²SCAN then relaxed the other. Longer repeats and other packings weren't searched, so it needn't be the lowest form, and a real wire might reconstruct or break up. r²SCAN's relaxation has 0.1 eV of smearing, and k-points that span 40 Å or more. With those it also tried a start with parallel moments and one with mixed signs. No moment of 0.1 μB stayed that lowers the cell by 3 meV, so the final runs start with no spin.", "tests": "Our sums gave free electrons' exact conductance within 1% in one, two and three dimensions, but they can miscount at a node or a small gap, usually upwards, unless the mesh there is very fine. Several metals' bulk conductances are within about 1% of those that a second code, our DFT code, gave by another method, and CoSi's and CuAl2's within 3%. A finer mesh moved most tested bulks' by at most about 1%. In six wires, of Cu, Ru, Mo, NiAl, CoSi and NbAs, a cutoff of 600 eV, 5 Å more vacuum or denser k-points in the self-consistent run moved r²SCAN's conductance by at most 1.3%, its excess energy by 0.2% and its work function by 0.09 eV (2%). Two other settings matter more. ", "lab_check": "The conductance hasn't been checked against measurements. The work functions missed our check, on 24 clean faces of ten elements, in films of 1.5 nm or more, against Derry, Kern and Worth's recommended values (as arXiv:1902.07811 quotes them). On average r²SCAN's were 0.28 eV (5.9%) off, PBEsol's 0.20 eV (4.2%) and RPBE's 0.41 eV (8.7%), mostly too low, where our mark was 5%. Their changes between faces were 38 to 43% off, against a mark of 35%, though about 89% had the right sign.", "results": {"r²SCAN": {"ballistic_conductance_along": {"[010]": {"in_quanta_of_2e2_over_h": 7.81, "per_area_of_the_cross_section_per_fOhm_m2": 0.472, "the_bulk's_per_fOhm_m2": 0.566, "over_the_bulk's": 0.833, "quanta_with_the_chemical_potential_shifted_by_eV": {"-0.2": 8.73, "-0.1": 7.92, "+0.1": 7.4, "+0.2": 7.39}, "conductivity_over_the_bulk's_if_all_states_had_one_lifetime": 0.523}}, "density_of_states_at_the_chemical_potential_per_eV_and_atom_of_the_conductor": 0.402, "the_bulk's_density_of_states": 0.248, "work_function_eV": 4.61, "excess_energy_eV_per_atom": 0.513, "excess_energy_per_nominal_surface_J_m2": 2.21}, "PBEsol": {"lengths_scaled_by": 0.9976, "ballistic_conductance_along": {"[010]": {"in_quanta_of_2e2_over_h": 8.03, "per_area_of_the_cross_section_per_fOhm_m2": 0.487, "the_bulk's_per_fOhm_m2": 0.577, "over_the_bulk's": 0.844, "quanta_with_the_chemical_potential_shifted_by_eV": {"-0.2": 8.58, "-0.1": 8.26, "+0.1": 7.53, "+0.2": 7.46}, "conductivity_over_the_bulk's_if_all_states_had_one_lifetime": 0.506}}, "density_of_states_at_the_chemical_potential_per_eV_and_atom_of_the_conductor": 0.448, "the_bulk's_density_of_states": 0.258, "work_function_eV": 4.62, "excess_energy_eV_per_atom": 0.533, "excess_energy_per_nominal_surface_J_m2": 2.3}, "RPBE": {"lengths_scaled_by": 1.0158, "ballistic_conductance_along": {"[010]": {"in_quanta_of_2e2_over_h": 8.32, "per_area_of_the_cross_section_per_fOhm_m2": 0.487, "the_bulk's_per_fOhm_m2": 0.563, "over_the_bulk's": 0.865, "quanta_with_the_chemical_potential_shifted_by_eV": {"-0.2": 8.2, "-0.1": 8.41, "+0.1": 7.63, "+0.2": 8.16}, "conductivity_over_the_bulk's_if_all_states_had_one_lifetime": 0.498}}, "density_of_states_at_the_chemical_potential_per_eV_and_atom_of_the_conductor": 0.479, "the_bulk's_density_of_states": 0.276, "work_function_eV": 4.46, "excess_energy_eV_per_atom": 0.426, "excess_energy_per_nominal_surface_J_m2": 1.78}}, "agreement_on_the_conductance_per_area": {"[010]": {"range_across_methods_as_percent_of_their_mean": 3, "it_is": "below the bulk's in every method"}}, "inside_the_wire": {"about": "In r²SCAN. The shares of the conductance along [010] weigh each state by its projections on the atoms' spheres, which favour d orbitals.", "a_bond_joins_atoms_of_the_ideal_cut_within_A": 2.72, "percent_of_the_bulk's_bonds_lost": 19, "mean_change_in_a_bond's_length_percent": -1.6, "widest_distance_across_between_nuclei_A": 11.9, "percent_of_atoms_that_lost_a_bond": 53, "percent_of_the_conductance_on_those": 67}, "structure_in_r²SCAN": {"repeat_A": [[3.3378, 0.0, 0.0]], "currents'_directions": {"[010]": [1.0, 0.0, 0.0]}, "atoms_A": [["Ni", 0.834, 5.206, 9.739], ["Si", 2.503, 6.785, 10.343], ["Si", 2.503, 4.255, 8.463], ["Ni", 2.503, 5.079, 11.856], ["Ni", 0.834, 7.701, 9.087], ["Si", 0.834, 6.055, 7.522], ["Si", 0.834, 3.482, 11.247], ["Ni", 0.834, 2.753, 9.062], ["Si", 0.834, 6.051, 13.041], ["Si", 0.834, 8.619, 11.31], ["Ni", 2.503, 7.584, 12.509], ["Ni", 2.503, 7.649, 7.027], ["Ni", 2.503, 5.055, 6.294], ["Si", 2.503, 1.639, 10.243], ["Si", 2.503, 9.321, 8.57], ["Ni", 2.503, 2.557, 12.475], ["Ni", 2.503, 2.531, 7.019], ["Si", 2.503, 4.185, 14.116], ["Si", 0.834, 3.464, 5.775], ["Ni", 0.834, 10.311, 9.79], ["Ni", 2.503, 10.101, 11.73], ["Si", 0.834, 8.646, 5.686], ["Si", 0.834, 1.0, 7.611], ["Ni", 0.834, 7.924, 14.361], ["Si", 2.503, 6.843, 4.86], ["Ni", 0.834, 5.342, 15.174], ["Ni", 0.834, 0.24, 9.757], ["Ni", 0.834, 2.714, 14.297], ["Si", 2.503, 9.477, 13.943], ["Si", 0.834, 0.928, 12.888], ["Ni", 0.834, 5.358, 4.505], ["Ni", 2.503, 10.156, 6.405], ["Ni", 2.503, 0.042, 11.743], ["Si", 0.834, 11.027, 7.629], ["Si", 2.503, 6.908, 15.322], ["Si", 2.503, 11.813, 10.254]]}, "run_times": ["r²SCAN relaxation of a bulk crystal, in VASP, 2 runs (8 atoms): 88 to 351 s each on 16 vCPUs (AMD EPYC).", "r²SCAN bands of a bulk crystal, in VASP (8 atoms): 718 s on 32 vCPUs (AMD EPYC).", "PBEsol relaxation of a bulk crystal, in VASP, which ended unfinished (8 atoms): 273 s on 16 vCPUs (AMD EPYC).", "PBEsol relaxation of a bulk crystal, in VASP (8 atoms): 122 s on 16 vCPUs (AMD EPYC).", "PBEsol bands of a bulk crystal, in VASP (8 atoms): 364 s on 32 vCPUs (AMD EPYC).", "RPBE relaxation of a bulk crystal, in VASP, which ended unfinished (8 atoms): 314 s on 16 vCPUs (AMD EPYC).", "RPBE relaxation of a bulk crystal, in VASP (8 atoms): 87 s on 16 vCPUs (AMD EPYC).", "RPBE bands of a bulk crystal, in VASP (8 atoms): 421 s on 32 vCPUs (AMD EPYC).", "PBEsol relaxation of a wire, in VASP, 2 runs (36 atoms): 1,682 to 1,775 s each on 32 vCPUs (AMD EPYC).", "r²SCAN relaxation of a wire, in VASP (36 atoms): 1,788 s on 32 vCPUs (AMD EPYC).", "r²SCAN single point of a wire, in VASP, 2 runs (36 atoms): 1,208 to 1,409 s each on 32 vCPUs (AMD EPYC).", "r²SCAN bands of a wire, in VASP (36 atoms): 3,454 s on 32 vCPUs (AMD EPYC).", "r²SCAN single point of a bulk crystal, in VASP (8 atoms): 278 s on 16 vCPUs (AMD EPYC).", "PBEsol bands of a wire, in VASP (36 atoms): 1,469 s on 32 vCPUs (Intel Xeon).", "PBEsol single point of a bulk crystal, in VASP (8 atoms): 119 s on 16 vCPUs (AMD EPYC).", "RPBE bands of a wire, in VASP (36 atoms): 2,339 s on 32 vCPUs (Intel Xeon).", "RPBE single point of a bulk crystal, in VASP (8 atoms): 157 s on 16 vCPUs (AMD EPYC)."]}